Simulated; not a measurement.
{"formula": "K3Sr2NpS6", "space_group": "C2/m", "property": "Mössbauer parameters", "of": {"nucleus": "237Np"}, "method": {"name": "r²SCAN+rVV10", "program": "dft", "known_error": "In our tests its isomer shifts missed 6 measured ones by 6 mm/s on average, of a range of 92."}, "notes": ["The parameters are for atoms at rest. They are calculated with harder PAW data than usual. Velocities are for the γ ray of 59.54 keV. The coupling is eQVzz, for the ground level's tabulated quadrupole moment Q of +3886 mb (Stone, IAEA, INDC(NDS)-0833, 2021).", "The isomer shift is against NpAl₂, from the density at the nucleus by a straight line that is fitted to the measured shifts of 6 sites. So few sites, of which only one is in a metal, make the known error itself unsure. The one of Np(VI) was missed by 16 mm/s when it was left out of the fit. We haven't compared this nucleus's calculated couplings with measured ones.", "Spin–orbit coupling is left out, which can move the gradients at and beside Np. In our tests it moved some heavy elements' by next to nothing, and Bi's in Bi₂Se₃ by over half.", "The gradients are those of the magnetic state, whose order, uneven filling of the orbitals or slight distortion can give a site a gradient or an asymmetry that the structure's symmetry forbids.", "The remaining notes are on the crystal's structure and ground state.", "A partly filled 5f shell has several states in r²SCAN, and a calculation can end in one that is up to 0.1 eV per atom above the lowest, with another gap and another ranking of the magnetic orders.", "The ground state's moments on neptunium are the spins alone, without the orbital moments that spin–orbit coupling brings. The real moments on neptunium, and their order, may be quite different, or they may vanish.", "r²SCAN puts the filled 5f levels of neptunium too high and the empty ones too low, so the real gap may be much wider than r²SCAN's.", "r²SCAN+rVV10 can choose the wrong magnetic order, or give one to a crystal that really has none."], "values": {"sites": {"Np": {"isomer_shift_mm_per_s": -20, "quadrupole_coupling_mm_per_s": null}}}, "structure": {"cell": {"a": 7.274, "b": 12.593, "c": 7.646, "beta": 108.59}, "sites": [["K", "2a", 0, 0, 0], ["K", "4g", 0, 0.3275, 0], ["Sr", "4h", 0, 0.1666, 0.5], ["Np", "2d", 0, 0.5, 0.5], ["S", "4i", 0.2733, 0, 0.7091], ["S", "8j", 0.2202, 0.3501, 0.7101]], "relaxed_in": "r²SCAN+rVV10", "starting_structure": "a calculated one from the Alexandria database"}, "ground_state": {"method": "r²SCAN+rVV10", "program": "dft", "energy_above_hull_meV_per_atom": 18, "magnetic_order": "antiferromagnetic"}, "notes_on_the_results": {"notes": ["At Np the calculation gives a quadrupole coupling eQVzz of +16.58 mm/s, from Vzz = +8.48 at 52° to its shortest bond (to S) and η = 0.05, with Vzz in 10²¹ V/m².", "No quadrupole coupling is given as a value, since the f shell may be partly filled, and this calculation can't be relied on for which of its orbitals are filled.", "No hyperfine field is given, since at Np it usually comes mostly from the 5f electrons' orbital moment, which needs spin–orbit coupling."]}, "run_times": {"this_property": ["r²SCAN+rVV10 single point with electric field gradients (24 atoms, 96 k-points, spin-polarised, 800 eV cutoff): 6.5 min on 16 vCPUs (Intel Xeon)."]}}